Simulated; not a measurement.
{"formula": "V6NiPd", "space_group": "Pm-3", "property": "optical response and colour of a metal", "method": {"name": "r²SCAN", "program": "dft", "known_error": "In our tests on 21 metals, its reflectance near 633 nm missed the measured one by 4 percentage points in the median, but by 19 to 28 in copper, TiN and AuAl₂, and in an earlier test by 38 in VN."}, "notes": ["The spectrum is that of independent particles, without local fields or spin–orbit coupling. The free electrons' damping isn't calculated, but taken as 0.1 eV. The transitions between bands are smeared by 0.1 eV, and their lifetimes, which would smooth peaks and dips, are left out.", "A reflectance is a flat surface's at normal incidence, and the colour is that of its mirror reflection in daylight. They and ε are means over polarisations. The film is free-standing and has that mean ε, and the sunlight is AM1.5G. The sphere is far smaller than the wavelength, and a value for a range is a mean over photon energy. The dip is the lowest clear local minimum from 390 to 750 nm, and its place is only rough.", "These are the figures of the magnetic order that is given, and can change much with that order. The plasma energy and colour can be far off if the moments are false. Its magnetic order, with its orbitals, has less symmetry than the structure, and so adds to any difference between polarisations. Domains, or warmth, would average that part out.", "The lowest plasmon is taken as the first energy at which ε₁ rises through zero with an ε₂ under 2, or under 5 if that zero is sharp. The strongest peak of energy loss can lie far higher. Over 8 eV ε₁ often grazes zero, so the plasmon can be many eV wide, and another zero could have counted. Its energy hasn't been tested against measurement.", "The remaining notes are on the crystal's structure and ground state.", "r²SCAN can give a metal moments that are too large, or that the real one lacks, and can choose the wrong order."], "structure": {"cell": {"a": 4.723}, "sites": [["V", "6f", 0.2448, 0, 0.5], ["Ni", "1a", 0, 0, 0], ["Pd", "1b", 0.5, 0.5, 0.5]], "relaxed_in": "r²SCAN", "starting_structure": "a calculated one from the Open Quantum Materials Database"}, "values": {"unscreened_plasma_energy_of_free_electrons_eV": 2.42, "least_unscreened_plasma_energy_over_polarisations_eV": 2.17, "polarisation_of_plasmon_and_onset": "in the direction in which the crystal conducts best", "lowest_plasmon_eV": 11.15, "interband_onset_eV": null, "reflectance_percent": {"450 nm": 58, "550 nm": 69, "633 nm": 71, "650 nm": 71}, "permittivity_at_633_nm": {"ε1": -15, "ε2": 40}, "dip_in_reflectance": {"wavelength_nm": 390, "reflectance_percent": 55}, "interband_ε2": {"0.5 eV": 123, "0.75 eV": 79, "1 eV": 63, "1.25 eV": 59, "1.5 eV": 51, "2 eV": 37, "3 eV": 18, "5 eV": 9.4}, "plasmonic_quality_−ε1/ε2_at_633_nm": 0.38, "colour_CIELAB": {"L*": 86, "a*": -1, "b*": 9, "C*": 9}, "sunlight_absorbed_by_an_opaque_piece_percent": 33, "daylight_through_a_10_nm_film_percent": 14, "absorption_of_a_small_sphere_in_water_um2_per_um3": {"400 to 700 nm": 11, "700 to 1350 nm": 2.6}, "mean_interband_ε2_from_800_to_2500_nm": 69}, "ground_state": {"method": "r²SCAN", "program": "dft", "energy_above_hull_meV_per_atom": 15, "magnetic_order": "antiferromagnetic"}, "notes_on_the_results": {"notes": ["The free electrons' plasma energy is 2.42 eV (2.6 at 42° from b, 2.5 along a and 2.2 at 42° from c). The plasmon is given for light polarised in the direction in which the crystal conducts best. That polarisation's ε₁ first rises through zero at 0.17 eV, but with an ε₂ of 279 that is too damped to count as a plasmon. The lowest zero that is sharp, or has little loss, is the plasmon at 11.15 eV.", "For light polarised in the direction in which the crystal conducts best, the ε₂ of the transitions between bands is already over 1 at 0.3 eV, the lowest energy that is looked at, so no onset is given. A clear window, in which it stays under 1 just above the plasmon, is looked for only where the plasmon lies under 5 eV.", "The absorption of a small sphere of it in water has no strong, clear peak between 0.5 and 5 eV, but rises to 54 μm² per μm³ by 5 eV. The sphere's plasmon needs ε₁ near −3.5 and a small ε₂.", "From 1.34 eV to 1.65 eV, ε₁ is negative for one polarisation and positive for another, and that is the widest of several such stretches. But to count as hyperbolic it has to be larger in size than ε₂ in both, and no such range is 0.05 eV wide. Within that stretch it comes nearest at 1.42 eV, where ε is −3.7 + 57i along a and 3.3 + 54i at 34° from b."]}, "run_times": {"this_property": ["r²SCAN single point with independent-particle optics (8 atoms, 896 k-points, 448-point k-mesh for the optics, 132 bands, k·p interpolation between the k-points, spin-polarised): 2.3 min on 16 vCPUs (AMD EPYC)."]}}